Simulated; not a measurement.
{"formula": "BaEr2Si3O10", "space_group": "P2_1/m", "property": "electronic permittivity and Born charges", "method": {"name": "HSE06 perturbation theory, with the ions held, on the structure from r²SCAN", "program": "our DFT code", "known_error": "In our tests of HSE06 on 19 crystals without moments, the electronic permittivity was typically 2% from the measured one, and at worst 35% too low, but no tested crystal had 4f in the core."}, "notes": ["The indices and the reflectance, at normal incidence, hold well below the gap and above the vibrations, and the polarisability is by Clausius and Mossotti's relation. A single permittivity is a mean over directions, and the single index and the reflectance follow from the mean electronic permittivity. The principal indices are listed lowest first, and the birefringence is their spread.", "Tensors have x along a and y in the plane of a and b, and a Born tensor is that of the atom at its site's listed position, with a row for each direction of the field. An element's sites are numbered in the structure's order.", "The structure's stability wasn't tested in HSE06.", "The remaining notes are on the crystal's structure and ground state.", "Er is calculated as trivalent, with its 4f electrons held in the core, so their moment and levels are left out. Its PAW file is pslibrary's, regenerated with an added f projector that was set by agreement with VASP.", "The gap in r²SCAN is usually too narrow, but the 4f levels that are left out, above all Pr's and Tb's, can really lie inside a wide gap, and make the real one narrower still."], "structure": {"cell": {"a": 5.376, "b": 12.154, "c": 6.822, "beta": 106.68}, "sites": [["Ba", "2e", 0.2396, 0.25, 0.4812], ["Er", "4f", 0.1549, 0.5999, 0.1823], ["Si", "2e", 0.4196, 0.25, 0.0119], ["Si", "4f", 0.3048, 0.5599, 0.7131], ["O", "2e", 0.1241, 0.25, 0.8637], ["O", "2e", 0.634, 0.25, 0.8881], ["O", "4f", 0.1034, 0.5488, 0.8528], ["O", "4f", 0.1612, 0.6207, 0.5008], ["O", "4f", 0.438, 0.056, 0.6924], ["O", "4f", 0.4519, 0.1426, 0.162]], "relaxed_in": "r²SCAN", "starting_structure": "a measured one from the Crystallography Open Database"}, "values": {"electronic_permittivity": 2.94, "refractive_index": 1.72, "principal_refractive_indices": [1.705, 1.712, 1.73], "birefringence": 0.025, "reflectance_below_the_gap": 0.069, "electronic_polarisability_Å3_per_formula_unit": 20.0, "electronic_permittivity_tensor": [[2.97, 0, -0.03], [0, 2.91, 0], [-0.03, 0, 2.95]], "born_charges_e": [{"site": "Ba", "mean": 2.7, "tensor": [[2.76, 0, -0.12], [0, 2.82, 0], [-0.1, 0, 2.5]]}, {"site": "Er", "mean": 3.71, "tensor": [[3.89, 0.07, -0.07], [0.01, 3.47, 0], [-0.12, 0.04, 3.77]]}, {"site": "Si1", "mean": 3.29, "tensor": [[3.22, 0, 0.19], [0, 3.27, 0], [-0.09, 0, 3.4]]}, {"site": "Si2", "mean": 3.27, "tensor": [[3.15, -0.16, -0.12], [0.14, 3.27, -0.02], [0.05, -0.22, 3.4]]}, {"site": "O1", "mean": -2.0, "tensor": [[-2.41, 0, -0.41], [0, -1.88, 0], [-0.43, 0, -1.72]]}, {"site": "O2", "mean": -2.03, "tensor": [[-2.33, 0, 0.38], [0, -2.13, 0], [0.48, 0, -1.63]]}, {"site": "O3", "mean": -2.06, "tensor": [[-2.16, -0.4, 0.52], [-0.41, -1.75, -0.15], [0.49, -0.14, -2.26]]}, {"site": "O4", "mean": -2.04, "tensor": [[-1.71, 0.27, 0.1], [0.26, -1.6, 0.23], [0.05, 0.33, -2.82]]}, {"site": "O5", "mean": -1.96, "tensor": [[-2.2, -0.54, -0.26], [-0.55, -2.21, 0.01], [-0.21, 0, -1.46]]}, {"site": "O6", "mean": -1.91, "tensor": [[-1.58, 0.34, -0.2], [0.4, -2.23, 0.71], [-0.2, 0.65, -1.9]]}]}, "ground_state": {"method": "r²SCAN", "program": "our DFT code", "energy_above_hull_meV_per_atom": 0, "magnetic_order_without_4f_moments": "none"}, "run_times": {"this_property": ["Our DFT code, HSE06 single point (32 atoms, 6 k-points): 66 s on 16 vCPUs (Intel Xeon).", "Our DFT code, HSE06 DFPT permittivity and Born charges with their ground state (32 atoms, 6 k-points): 6.5 min on 16 vCPUs (Intel Xeon).", "Together these used 2.0 vCPU-hours."]}}